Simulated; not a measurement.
{"step": "NH2* → NH* + H*", "face": "IrAl(110)", "about": "Part of a network of reactions for the thermal atomic layer deposition of IrAl on itself. The slab was cut from the crystal at rev-vdW-DF2's lattice (a = 3.006 Å), and is 6.5 Å thick, with its lowest 50% of atoms held and Al and Ir outermost. In rev-vdW-DF2 it had the lowest surface energy, by only 1 to 3%, of 8 endings of 5 low-index faces that aren't polar, each in its smallest cell, at chemical potentials midway between those of the film's equilibria with its two neighbouring solids. In rev-vdW-DF2's tests of this slab with Cl, CO and an adatom, a finer k-mesh than the energies' moved an energy of adsorption by up to 0.04 eV (2.2%), a wider cell (where the site was the same) by 0.02 eV (1.0%), and more held layers by 0.08 eV (4.1%), where the percentages are of those energies' mean size.", "method": "Plane-wave PAW DFT in our DFT code. rev-vdW-DF2 made the structures and vibrations, from starts that learned potentials proposed, and r²SCAN+rVV10, optB88-vdW and RPBE are single points on those structures. optB88-vdW is close kin to rev-vdW-DF2, so their agreement shows little, and RPBE has no dispersion, so it binds large fragments too weakly. A star marks what is adsorbed. Each fragment is alone in its cell on a clean face, where a film that grows is crowded and rough. Energies are electronic, with no zero-point energy unless they say so. The slab is Al32Ir32, with its lowest 32 atoms held, in a cell of 1.02 nm² by 22.5 Å, with a dipole correction. Its k-mesh is 2×2 shifted for structures and 3×3 for energies, which are extrapolated from a Gaussian smearing of 0.2 eV. Each energy had a search for lower electronic states. rev-vdW-DF2's also tested for a magnet, and the other methods have spin only where it found one. Wavenumbers are with the slab held still, so by the reduced mass the stretch of a bond to one of its atoms is too low, by up to about half where that atom is much the lighter. Reactants and products are each at their lowest found, and apart, from runs that aren't among those timed here. Atoms count as bonded within 1.22 times the sum of their covalent radii plus 0.1 Å, and hollows of different stacking aren't told apart.", "search": "The learned potential PET-MAD began 18 scans and 40 guesses with the bonds half made, and refined the lowest, which it also tried at 24 other places. Another learned potential climbed from 32 copies of the lowest tops. DFT tried 2 of the lowest paths, and a lower one may exist. Moves between sites and conformers are taken to be faster than the step. One calculator jumped between all these structures, which is the likely cause of any warning on its trajectory's energy.", "known_errors": ["Against 15 barriers of small molecules on Ru, Rh, Ir and NiAl, derived from measurements (three are those of functionals that match molecular beams, one of them RPBE), the mean absolute error was 0.41 eV (46% of the mean size) in rev-vdW-DF2, 0.50 (55%) in r²SCAN+rVV10, 0.35 (39%) in optB88-vdW and 0.16 (18%) in RPBE. On average rev-vdW-DF2 put the 7 from the gas 0.56 eV (77%) too low, the 5 splittings on the surface 0.29 eV (31%) too low and the 3 recombinations 0.28 eV (22%) too high. In rev-vdW-DF2, 29 differences between them of over 0.2 eV (0.87 on average) were 58% off, and 86% had the right sign. So rev-vdW-DF2 missed our pass mark (0.2 eV and 25%, with differences under 50% off and 85% right in sign). RPBE met it. Trends between faces are barely tested. No measured case had a halogen, a precursor or a large ligand, or was on Mo or a silicide.", "A random 162 steps were searched again on PET-MAD alone, about three times as hard and from another seed. In rev-vdW-DF2 its top was over 0.1 eV lower (about 14% of a typical barrier) in 24, and that much higher in 11. Only 10 of the lower ones were converged saddles that lead to the products, and those were at most 0.5 eV lower.", "As a test of the program alone, VASP made r²SCAN+rVV10 single points on the same structures for 1099 steps of smaller fragments without spin. Its barriers differed from our DFT code's by a mean 0.004 eV (0.6% of their mean size), and by at most 0.03."], "outcome": "The top is a saddle that was converged on DFT's forces, with a negative curvature along its mode. DFT relaxations from its two sides gave the structures before and after it. Those could stop at 0.05 eV/Å, so either may be a shelf and no true minimum.", "top_above_the_reactants_eV": {"rev-vdW-DF2": 1.0, "r²SCAN+rVV10": 1.04, "optB88-vdW": 1.05, "RPBE": 1.1, "range": "0.10 eV, 10% of their mean size (0.05 eV without RPBE)"}, "reaction_energy_eV": {"rev-vdW-DF2": -0.21, "r²SCAN+rVV10": -0.26, "optB88-vdW": -0.22, "RPBE": -0.09, "range": "0.17 eV, 87% of their mean size (0.05 eV without RPBE)", "signs": "agree"}, "rates": {"about": "By transition-state theory, at kT/h over the highest in free energy of the top and the two sides, with no tunnelling, diffusion or count of equivalent paths. Where two fragments meet, a constant is per site, and is to be multiplied by both coverages. The adsorbate's atoms vibrate harmonically on a rigid slab, with imaginary modes and those under 50 cm⁻¹ raised to that, which understates the entropy of what is loosely bound.", "°C": [200, 300, 400], "forward": {"rev-vdW-DF2_zero_point_change_to_the_top_eV": -0.22, "rev-vdW-DF2_prefactor_over_the_top_at_300_°C_per_s": "9.3e+12", "log10_rate_constant_per_s": {"rev-vdW-DF2": [4.5, 6.0, 7.1], "r²SCAN+rVV10": [4.2, 5.8, 6.9], "optB88-vdW": [4.0, 5.7, 6.8], "RPBE": [3.5, 5.2, 6.4], "range": [1.0, 0.8, 0.7], "range_without_RPBE": [0.5, 0.3, 0.3]}}, "backward": {"rev-vdW-DF2_zero_point_change_to_the_top_eV": -0.06, "rev-vdW-DF2_prefactor_over_the_top_at_300_°C_per_s": "3.6e+12", "log10_rate_constant_per_s": {"rev-vdW-DF2": [0.2, 2.4, 3.9], "r²SCAN+rVV10": [-0.7, 1.7, 3.3], "optB88-vdW": [-0.4, 1.9, 3.5], "RPBE": [0.5, 2.6, 4.1], "range": [1.2, 0.9, 0.8], "range_without_RPBE": [0.9, 0.7, 0.6]}}}, "in_rev-vdW-DF2": {"apart": {"NH2*": "N to 1 Al and 1 Ir", "H*": "H to 1 Ir", "NH*": "N to 2 Al and 1 Ir"}, "along_the_path": {"before": {"eV_against_the_top_on_the_structures_mesh": -0.49, "parting_N1–H3_Å": 1.03, "bonded": "N to 2 Al"}, "top": {"eV_against_the_top_on_the_structures_mesh": 0.0, "parting_N1–H3_Å": 1.33, "bonded": "N to 2 Al and 1 Ir; H to 1 Ir"}, "after": {"eV_against_the_top_on_the_structures_mesh": -0.99, "parting_N1–H3_Å": 2.63, "bonded": "N to 2 Al and 1 Ir; H to 1 Ir"}}, "at_the_top": {"bonds_to_the_slab_Å": {"N1–Al(s)": [2.02, 2.02], "N1–Ir(s)": [2.23], "H3–Ir(s)": [1.89]}, "own_bonds_Å": {"N1–H2": 1.03, "N1–H3": 1.33}, "bader_charge_e": -0.97, "bader_charges_e": {"N1": -1.5, "H2": 0.38, "H3": 0.15}, "work_function_eV": {"clean": 5.22, "with_it": 4.86}, "d_band_centre_of_the_bonded_atoms_when_clean_eV": -1.69, "largest_move_of_a_slab_atom_Å": 0.11, "wavenumbers_cm-1": "1377i 265 307 481 759 761 834 1195 3348", "structure_Å": "N1 0.00 0.00 1.20; H2 -0.23 0.16 2.19; H3 1.08 -0.76 1.04; Al(s) 1.31 0.99 0.02; Al(s) -0.49 -1.56 0.02; Ir(s) -1.38 0.98 -0.26; Ir(s) 2.21 -1.56 -0.24"}}, "run_times": ["a search for a fragment's poses with the learned potential PET-MAD (67 atoms): 46 s on 16 vCPUs (AMD EPYC).", "a search for a step's saddles with the learned potential PET-MAD (67 atoms): 1,536 s on 16 vCPUs (Intel Xeon).", "rev-vdW-DF2 search for a saddle and its ends in our DFT code, with the learned potential PET-MAD choosing the steps (67 atoms): 699 s on 16 vCPUs (Intel Xeon).", "rev-vdW-DF2 relaxation of a slab in our DFT code (64 atoms): 18 s on 16 vCPUs (AMD EPYC).", "rev-vdW-DF2 single point on a slab in our DFT code, with a search for lower electronic states, 3 runs (64 to 67 atoms): 18 to 349 s each on 16 vCPUs (AMD EPYC, Intel Xeon).", "r²SCAN+rVV10 single point on a slab in our DFT code, with a search for lower electronic states, 2 runs (64 to 67 atoms): 67 to 146 s each on 16 vCPUs (AMD EPYC).", "optB88-vdW single point on a slab in our DFT code, with a search for lower electronic states, 2 runs (64 to 67 atoms): 24 to 29 s each on 16 vCPUs (AMD EPYC).", "RPBE single point on a slab in our DFT code, with a search for lower electronic states, 2 runs (64 to 67 atoms): 18 to 31 s each on 16 vCPUs (AMD EPYC, Intel Xeon).", "searches for saddles and their ends with a learned potential, and not DFT (67 atoms): 10 s on one shared H100.", "rev-vdW-DF2 force constants of an adsorbate by finite differences in our DFT code (67 atoms): 267 s on 16 vCPUs (AMD EPYC)."]}